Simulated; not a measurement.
{"formula": "SrAgO2", "space_group": "C2/m", "property": "relaxed structure and formation energy", "method": {"name": "r²SCAN", "program": "dft", "known_error": "On oxides and halides in our tests, it missed measured formation enthalpies by 0.07 eV per atom and volumes by 1% on average. Its competing phases and elements may have used any of our builds. Put on one zero, their energies agreed within 0.13 meV per atom in nine of ten, but about one magnetic run in fifty ended in another state."}, "notes": ["A learned potential took the relaxation's first steps, and DFT finished it. No distortion of lower symmetry was looked for, except any that an order of spins or orbitals brings, so the crystal may be unstable against one.", "The hull is built from a list of measured and predicted phases of these elements, in the same method. Most of those were relaxed by a learned potential and then loosely by DFT, which in a few left the potential's cell as it was.", "In our tests the cohesive energies of 22 transition metals missed by 0.4 eV per atom on average, and a compound carries its elements' errors in proportion.", "A label such as Ag1 counts that element's sites, in the structure's order.", "The formation energy is relative to fcc Ag, fcc Sr (ferromagnetic in r²SCAN, unlike the real metal; the moments lower that metal by about 8 meV per Sr atom) and O₂ molecules.", "The relaxed crystal is itself among the listed phases, one from the Materials Project."], "values": {"formation_energy_eV_per_atom": -1.65, "energy_above_hull_meV_per_atom": 14, "cohesive_energy_eV_per_atom": 4.24, "band_gap_eV": 0.83, "gap_is_direct": false, "least_direct_gap_eV": 0.96, "density_g_per_cm3": 6.13, "volume_Å3_per_atom": 15.41, "magnetic_order": "none", "dimensions_of_bonding": 3, "is_polar": false, "nearest_neighbours_Å": {"Ag–O": 2.05, "Sr–O": 2.5}, "neighbours": {"Ag1": "4 O (2 at 2.05 and 2 at 2.06 Å) [AgO₄ square]", "Ag2": "4 O (2 at 2.09 and 2 at 2.69 Å, the nearest two 180° apart) [AgO₄, flat, with angles of 90 and 180°; 2 more O at 3.13 Å]", "Sr": "6 O (2 at 2.50, 2 at 2.55 and 2 at 2.58 Å) [SrO₆ octahedron, angles 70 to 110°]", "O1": "2 Ag at 2.06 and 2.69 Å and 4 Sr (2 at 2.55 and 2 at 2.58 Å)", "O2": "2 Ag at 2.05 and 2.09 Å (122° apart) and 2 Sr at 2.50 Å"}, "shortest_distances_of_other_pairs_Å": {"Ag–Sr": 3.47, "Ag–Ag": 3.59, "Sr–Sr": 3.59}, "lowest_mixture_of_other_formulas": [{"formula": "Sr2AgO3", "space_group": "Immm", "share_of_atoms": 0.6, "formation_energy_eV_per_atom": -2.111, "structure_is_by_analogy": true}, {"formula": "SrAg3O4", "space_group": "Pm-3n", "share_of_atoms": 0.4, "formation_energy_eV_per_atom": -0.976, "structure_is_from": "OQMD"}], "energy_above_that_mixture_meV_per_atom": 7}, "structure": {"cell": {"a": 7.23, "b": 9.511, "c": 3.586, "beta": 90.76}, "sites": [["Ag", "2a", 0, 0, 0], ["Ag", "2b", 0, 0.5, 0], ["Sr", "4f", 0.25, 0.25, 0.5], ["O", "4g", 0, 0.2168, 0], ["O", "4i", 0.2488, 0, 0.2821]], "relaxed_in": "r²SCAN", "before_relaxation": {"source": "a calculated one from the Materials Project", "space_group": "C2/m", "cell": {"a": 7.23, "b": 9.533, "c": 3.589, "beta": 90.73}, "sites": [["Ag", "2a", 0, 0, 0], ["Ag", "2b", 0, 0.5, 0], ["Sr", "4f", 0.25, 0.25, 0.5], ["O", "4g", 0, 0.2165, 0], ["O", "4i", 0.2491, 0, 0.2822]]}}, "notes_on_the_results": {"notes": ["Through its 4 O, each Ag shares edges with 4 Sr, and corners with 4 Ag (Ag–O–Ag 122 to 180°) and 4 Sr. Through its 6 O, Sr shares edges with 4 Ag and 4 Sr, and corners with 4 Ag and 6 Sr (Sr–O–Sr 144 to 166°).", "The crystal lies 14 meV per atom above another structure of this formula, one built by analogy with a form of CaAgO₂, in space group P4/mmm. That structure has a formation energy of −1.664 eV per atom and 14.8 Å³ per atom, and is listed with 8 atoms in its primitive cell. On its own mesh of k-points, that structure's gap is zero in r²SCAN.", "No lower state came from starting with parallel or opposed spins.", "The band gap is indirect, from a point near k = (0.08, 0.62, −0.45) to the zone-boundary point k = (0.5, 0.5, −0.5). The least direct gap lies at a point near k = (0.27, 0.58, −0.38). Here k is in the reciprocal axes of the conventional cell.", "At its size, the gap in r²SCAN is typically 20 to 40% too narrow, by our tests, and can be under half the real one."]}, "run_times": {"relaxation_and_ground_state": ["r²SCAN single point, 5 runs (8 atoms): from 6 s (120 k-points, light settings) to 28 s (320 k-points) on 4 vCPUs, summing to 82 s.", "r²SCAN relaxation (8 atoms, 144 k-points, 7 steps): 17 s on 4 vCPUs (AMD EPYC).", "r²SCAN single point with band energies (8 atoms, 216 k-points, bands at 278 k-points): 7 s on 16 vCPUs (AMD EPYC).", "r²SCAN single point with band energies, 2 runs (8 atoms, 216 k-points): 8 s (bands at 63 k-points) and 11 s (bands at 15 k-points) on 4 vCPUs.", "Together these used 9.7 vCPU-minutes."]}}